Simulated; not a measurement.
{"formula": "MgCd4S5", "space_group": "R3m", "property": "point defect", "of": {"defect": "interstitial H"}, "method": {"name": "r²SCAN+rVV10 supercell at one k-point, searched from several starting structures in PBEsol, corrected for its size, and set against HSE06's band edges", "program": "VASP 6.6.1, with our DFT code for the band edges and the permittivity, and pydefect 0.10.1 for the correction", "known_error": "Hydrogen's levels were 0.07 eV from measured ones on average in eight semiconductors; formation energies were 0.5 eV off for Schottky and Frenkel pairs, nearly all in halides, and a like calculation of neutral oxygen vacancies was 0.8 eV off."}, "notes": ["Charges from +1 to −1 were calculated, in a supercell of 70 atoms whose images lie 10.9 Å apart. There, at one mean-value k-point, away from Γ, VASP relaxed eleven defect structures with PBEsol, and then, with r²SCAN+rVV10, the best at each charge that the defect held. A relaxation stops, often at its first step in the second functional, once it is predicted to gain under 4 meV more in the first or 8 meV in the second, and that gain is counted. One that runs out of steps may have up to 50 meV left. The size correction (after Kumagai and Oba) uses a static permittivity of 8.2 to 8.3 by axis.", "H₂ is taken as no richer than at 1000 K and 1 bar, and all else is at 0 K. Steam and hydrogen's other gaseous compounds are counted only as solids at 0 K, so in a crystal that hydrogen reduces easily the true formation energy is higher.", "Only its likeliest places were calculated, so a lower one may have been missed. Only the nearest neighbours are listed, so longer bonds may be left out.", "The remaining notes are on the crystal's structure and ground state.", "The gap in r²SCAN+rVV10 is typically 20 to 30% too narrow, by our tests."], "values": {"host_band_gap_eV": 2.39, "stable_charges": [1, -1], "transition_levels": [{"charges": "+1/-1", "above_valence_band_eV": 1.82, "below_conduction_band_eV": 0.56}], "formation_energy_with_fermi_level_at_valence_band_top_eV": {"+1": 0.21, "-1": 3.86}, "formation_energy_with_fermi_level_in_mid_gap_eV": 1.4, "growth_for_these_energies": {"favours_the_defect": "most", "chemical_potentials_from_elements_at_0_K_eV": {"H": -0.71}, "in_equilibrium_with": ["H₂ gas at 1000 K and 1 bar"]}}, "structure": {"cell": {"a": 4.108, "c": 50.325}, "sites": [["Mg", "3a", 0, 0, 0], ["Cd", "3a", 0, 0, 0.2], ["Cd", "3a", 0, 0, 0.398], ["Cd", "3a", 0, 0, 0.6008], ["Cd", "3a", 0, 0, 0.7991], ["S", "3a", 0, 0, 0.1497], ["S", "3a", 0, 0, 0.3476], ["S", "3a", 0, 0, 0.5506], ["S", "3a", 0, 0, 0.7488], ["S", "3a", 0, 0, 0.9515]], "relaxed_in": "r²SCAN+rVV10", "starting_structure": "a calculated one from the Alexandria database"}, "ground_state": {"method": "r²SCAN+rVV10", "program": "our DFT code", "energy_above_hull_meV_per_atom": 16, "magnetic_order": "none"}, "notes_on_the_results": {"notes": ["Aligned by the mean electrostatic potential, HSE06's valence-band top lies 0.38 eV below r²SCAN+rVV10's, and its conduction-band bottom 0.24 eV above r²SCAN+rVV10's, whose gap is 1.77 eV with the supercell's settings. Unless it is said below, a deep level stays put while those edges move, so its depth changes by that edge's shift.", "The level (+1/−1) takes more than one electron at once (negative U), and there the charge 0 lies 0.53 eV higher by a hydrogen-like estimate.", "At a charge of +1, it has 1 S at 1.35 Å, and one Cd atom has moved 0.8 Å away from it. At a charge of −1, it has 3 Mg at 2.02 Å."]}, "run_times": {"this_property": ["Our DFT code, r²SCAN single point, 2 runs (10 atoms): 7 s (49 k-points) and 14 s (196 k-points) on 4 vCPUs (AMD EPYC).", "Our DFT code, r²SCAN single point with band energies, 3 runs (10 atoms): from 8 s (49 k-points, bands at 3 k-points) to 14 s (49 k-points, bands at 28 k-points) on 4 vCPUs (AMD EPYC), summing to 35 s.", "Our DFT code, HSE06 single point (10 atoms, 49 k-points): 30 s on 16 vCPUs (AMD EPYC).", "Our DFT code, r²SCAN DFPT Γ-point phonons, permittivity and Born charges with their ground state (10 atoms, 100 k-points, further k-points of its own for the field's response): 67 s on 16 vCPUs (AMD EPYC).", "pydefect, finite-size charge corrections, 15 runs: 2 to 4 s each on 4 vCPUs, summing to 35 s.", "Its runs, timed or not, include those on the perfect crystal, and any on an element, but not those behind its hull of competing phases."]}}